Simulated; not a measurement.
{"formula": "InGaP2", "space_group": "I-42d", "property": "point defect", "of": {"defect": "P on In's site"}, "method": {"name": "r²SCAN supercell at one k-point, searched from several starting structures in PBEsol, corrected for its size, and set against HSE06's band edges", "program": "VASP 6.6.1, with our DFT code for the band edges and the permittivity, and pydefect 0.10.1 for the correction", "known_error": "This sort of defect wasn't checked systematically, but donors' levels deeper than 0.1 eV were 0.4 eV from measured ones on average, and anion vacancies' 0.6 eV; formation energies were 0.5 eV off for Schottky and Frenkel pairs, nearly all in halides, and a like calculation of neutral oxygen vacancies was 0.8 eV off."}, "notes": ["Charges from +2 to −4 were calculated, in a supercell of 48 atoms whose images lie 10.6 Å apart. There, at one mean-value k-point, away from Γ, VASP relaxed 22 defect structures with PBEsol, and then, with r²SCAN, the best at each charge that the defect held. A relaxation stops, often at its first step in the second functional, once it is predicted to gain under 4 meV more in the first or 8 meV in the second, and that gain is counted. One that runs out of steps may have up to 50 meV left. The size correction (after Kumagai and Oba) uses a static permittivity of 12.1 to 12.2 by axis.", "Only the nearest neighbours are listed, so longer bonds may be left out.", "The remaining notes are on the crystal's structure and ground state.", "The gap in r²SCAN is typically 20 to 30% too narrow, by our tests."], "caution": "Some of these results are doubtful; see the notes after them.", "values": {"host_band_gap_eV": 1.97, "stable_charges": [2, 1, 0, -1], "transition_levels": [{"charges": "+2/+1", "above_valence_band_eV": 0.75, "below_conduction_band_eV": 1.21}, {"charges": "+1/0", "above_valence_band_eV": 1.1, "below_conduction_band_eV": 0.87}, {"charges": "0/-1", "above_valence_band_eV": 1.66, "below_conduction_band_eV": 0.3}], "formation_energy_with_fermi_level_at_valence_band_top_eV": {"+2": 0.19, "+1": 0.94, "0": 2.04, "-1": 3.7, "-2": 5.76}, "formation_energy_with_fermi_level_in_mid_gap_eV": 1.92, "growth_for_these_energies": {"favours_the_defect": "most", "chemical_potentials_from_elements_at_0_K_eV": {"P": 0.0, "In": -0.76}, "in_equilibrium_with": ["the phases into which the crystal would decompose, in its place", "elemental P", "solid GaP from the Materials Project"]}, "opposite_growth": {"chemical_potentials_from_elements_at_0_K_eV": {"P": -0.76, "In": 0.0}, "in_equilibrium_with": ["the phases into which the crystal would decompose, in its place", "elemental In", "solid GaP from the Materials Project"], "adds_to_formation_energy_eV": 1.51}, "unpaired_electrons": {"+2": 0, "+1": 1, "0": 0, "-1": 1}, "capture_of_a_carrier": {"charge_before": 0, "captures": "hole", "zero_phonon_line_eV": 1.1, "relaxation_energy_eV": 0.26, "mean_phonon_energy_meV": 31, "huang_rhys_factor": 8.5, "classical_barrier_to_nonradiative_capture_eV": 0.66, "emission_peak_if_radiative_eV": 0.84, "emission_width_at_300_K_eV": 0.29}}, "structure": {"cell": {"a": 5.69, "c": 11.279}, "sites": [["In", "4a", 0, 0, 0], ["Ga", "4b", 0, 0, 0.5], ["P", "8d", 0.2771, 0.25, 0.125]], "relaxed_in": "r²SCAN", "starting_structure": "a calculated one from the Alexandria database"}, "ground_state": {"method": "r²SCAN", "program": "our DFT code", "energy_above_hull_meV_per_atom": 12, "magnetic_order": "none"}, "notes_on_the_results": {"notes": ["Aligned by the mean electrostatic potential, HSE06's valence-band top lies 0.25 eV below r²SCAN's, and its conduction-band bottom 0.13 eV above r²SCAN's, whose gap is 1.59 eV with the supercell's settings. Unless it is said below, a deep level stays put while those edges move, so its depth changes by that edge's shift.", "At a charge of +2, it has 4 P at 2.27 Å, where In had 4 P at 2.55 Å. At a charge of +1, with one unpaired electron and 66% of the atoms' spin on three P, it has 4 P at 2.29 to 2.47 Å, where In had 4 P at 2.55 Å. At a charge of 0, it has 4 P at 2.32 to 2.56 Å, where In had 4 P at 2.55 Å. At a charge of −1, with one unpaired electron and 72% of the atoms' spin on three P, it has 3 P at 2.24 to 2.35 Å, where In had 4 P at 2.55 Å (of which 1 P is now 3.33 Å away), and lies 1.0 Å off the site.", "These energies put the crystal 12 meV per atom above its competing phases of other formulas, which is within the functional's error, so it is taken as level with them, which narrows the chemical potentials' range or fixes them.", "At a charge of 0 the defect can capture a hole from the valence-band top, which frees 1.10 eV. The atoms then move, by 2.7 amu^½ Å in mass-weighted distance, and give 0.26 eV to phonons, so the emission peaks at 0.84 eV. Of that relaxation, 0.04 eV is the correction for the cell's size, mostly for the ions' polarisation beyond it. The motion and its forces are only those within the cell. By the forces that set off that motion, the phonons' mean energy is 31 meV, and so the Huang–Rhys factor is 8.5. That makes the band 0.21 eV wide at half its height in the cold, and 0.29 eV at 300 K. The two states' parabolas cross 0.66 eV up, which is the classical barrier to capture without light. Any error in HSE06's gap passes into these energies. Stiff modes rule the phonons' mean energy, so the Huang–Rhys factor is a lower bound. In our tests in GaN, this method's emission peaks were 0.15 to 0.9 eV too low.", "With the Fermi level at the valence-band top, the formation energy is 8.76 eV at a charge of −3 and 11.36 eV at −4. By these runs those charges are never stable, and in a larger cell the defect may not keep them.", "The remaining notes are on the crystal's structure and ground state.", "Learned potentials relaxed some other structures of this formula and put them higher, and DFT didn't calculate them, so one may still be lower."]}, "run_times": {"this_property": ["Our DFT code, r²SCAN single point (8 atoms, 75 k-points): 7 s on 4 vCPUs (AMD EPYC).", "Our DFT code, HSE06 single point with band energies (8 atoms, 75 k-points, bands at 3 k-points): 41 s on 16 vCPUs (Intel Xeon).", "Our DFT code, r²SCAN single point with band energies (8 atoms, 5×5×5 k-mesh, bands at 4 k-points): 5 s on 4 vCPUs (AMD EPYC).", "Our DFT code, r²SCAN DFPT Γ-point phonons, permittivity and Born charges with their ground state (8 atoms, 75 k-points, 8×8×8 k-mesh for the density and further k-points of its own for the field's response): 34 s on 16 vCPUs (AMD EPYC).", "pydefect, finite-size charge corrections, 26 runs: 2 s each on 4 vCPUs (Intel Xeon), summing to 52 s.", "Its runs, timed or not, include those on the perfect crystal, and any on an element, but not those behind its hull of competing phases."]}}